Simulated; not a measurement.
{"formula": "HfNb(PO4)3", "space_group": "R3c", "property": "dielectric response", "method": {"name": "r²SCAN perturbation theory, at 0 K", "program": "dft", "known_error": "In our tests against measurements, in r²SCAN, electronic permittivities under 5, in transition metals' compounds, were typically 10% off (4 crystals), and static ones under 20 were 4% off (85, mostly measured at room temperature)."}, "notes": ["The indices and the reflectance, at normal incidence, hold well below the gap and above the vibrations, and the polarisability is by Clausius and Mossotti's relation. A single permittivity is a mean over directions, and the single index and the reflectance follow from the mean electronic permittivity. The principal indices are listed lowest first, and the birefringence is their spread.", "Tensors have x along a and y in the plane of a and b, and a Born tensor is that of the atom at its site's listed position, with a row for each direction of the field. An element's sites are numbered in the structure's order.", "The listed frequencies are harmonic, at Γ and transverse, with each degenerate set given once. Stability away from Γ wasn't calculated.", "The static permittivity is for a cell that keeps its shape, so it leaves out any part from a piezoelectric strain.", "The values leave out spin–orbit coupling.", "The remaining notes are on the crystal's structure and ground state.", "In a wide-gap oxide of Ti, V, Nb, Ta, Mo or W, the gap in r²SCAN is typically 0 to 15% below the measured edge of absorption, by our tests."], "values": {"static_permittivity": 10.2, "electronic_permittivity": 3.09, "ionic_permittivity": 7.15, "refractive_index": 1.76, "principal_refractive_indices": [1.735, 1.768, 1.768], "birefringence": 0.033, "reflectance_below_the_gap": 0.075, "electronic_polarisability_Å3_per_formula_unit": 24.6, "static_permittivity_tensor": [[10.4, 0, 0], [0, 10.4, 0], [0, 0, 9.98]], "electronic_permittivity_tensor": [[3.13, 0, 0], [0, 3.13, 0], [0, 0, 3.01]], "born_charges_e": [{"site": "Hf", "mean": 5.62, "tensor": [[5.76, 0.24, 0], [-0.24, 5.76, 0], [0, 0, 5.34]]}, {"site": "Nb", "mean": 7.0, "tensor": [[7.0, -0.22, 0], [0.22, 7.0, 0], [0, 0, 6.99]]}, {"site": "P", "mean": 4.69, "tensor": [[4.31, 0.15, -0.24], [0.09, 5.35, 0.85], [-0.89, 1.21, 4.42]]}, {"site": "O1", "mean": -2.02, "tensor": [[-1.64, 0.72, 0.67], [0.61, -2.04, -1.01], [0.42, -0.99, -2.37]]}, {"site": "O2", "mean": -2.44, "tensor": [[-1.39, 1.01, 0.52], [1.1, -4.07, -1.51], [0.71, -1.74, -1.87]]}, {"site": "O3", "mean": -2.18, "tensor": [[-1.57, -0.92, -0.5], [-0.89, -3.38, -0.89], [-0.69, -1.14, -1.58]]}, {"site": "O4", "mean": -2.26, "tensor": [[-1.41, -0.71, -0.73], [-0.81, -2.67, -1.74], [-0.69, -1.57, -2.71]]}], "infrared_active_frequencies_cm-1": [46, 106, 108, 123, 124, 136, 144, 163, 164, 172, 194, 213, 224, 247, 247, 274, 291, 297, 306, 309, 311, 344, 374, 407, 412, 414, 432, 433, 550, 553, 562, 570, 598, 601, 628, 628, 651, 907, 920, 924, 982, 1008, 1093, 1100, 1104, 1110, 1119, 1128, 1234], "permittivity_that_each_adds": [0.02, 0.0, 0.02, 0.0, 0.04, 0.06, 0.0, 0.16, 0.05, 0.04, 0.04, 0.07, 0.48, 0.8, 0.45, 0.32, 0.23, 0.0, 0.0, 1.82, 0.93, 0.23, 0.01, 0.0, 0.01, 0.0, 0.0, 0.0, 0.0, 0.0, 0.0, 0.01, 0.0, 0.0, 0.05, 0.0, 0.0, 0.52, 0.25, 0.0, 0.11, 0.04, 0.0, 0.19, 0.07, 0.04, 0.02, 0.03, 0.02], "other_optical_frequencies_cm-1": [56, 128, 162, 196, 225, 271, 308, 371, 434, 442, 569, 588, 654, 995, 1107, 1193, 1295], "highest_polar_longitudinal_frequency_cm-1": 1269}, "structure": {"cell": {"a": 8.781, "c": 22.522}, "sites": [["Hf", "6a", 0, 0, -0.0016], ["Nb", "6a", 0, 0, 0.2155], ["P", "18b", 0.0564, 0.3813, 0.2745], ["O", "18b", 0.0231, 0.1967, 0.5534], ["O", "18b", 0.0439, 0.2003, 0.2647], ["O", "18b", 0.1453, 0.4602, 0.6179], ["O", "18b", 0.1739, 0.4665, 0.3295]], "relaxed_in": "r²SCAN", "starting_structure": "a calculated one from the Materials Project"}, "ground_state": {"method": "r²SCAN", "program": "dft", "energy_above_hull_meV_per_atom": 0, "magnetic_order": "none"}, "notes_on_the_results": {"notes": ["Of the 7.15 that the ions add to the mean permittivity, 1.82 comes from the vibration at 309 cm⁻¹ (kinetic energy 63% O and 28% Nb), 0.93 from that at 311 cm⁻¹ (86% O and 12% Nb) and 0.80 from that at 247 cm⁻¹ (67% O, 16% Nb and 11% Hf). The lowest vibration that adds 0.1 or more is at 163 cm⁻¹ (43% O, 29% Nb and 20% P), and adds 0.16. The polar vibrations' mean frequency, weighted by what each adds and taken over inverse squares, is 288 cm⁻¹. That leaves out those under 136 cm⁻¹, which together add only 0.07.", "The lowest optical vibration's kinetic energy is 87% O, and the highest one's 66% O and 34% P."]}, "run_times": {"this_property": ["r²SCAN DFPT Γ-point phonons, permittivity and Born charges with their ground state (34 atoms, 25 k-points, further k-points of its own for the field's response): 3.0 min on 16 vCPUs (Intel Xeon)."]}}